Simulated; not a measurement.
{"formula": "Rb2IrBrCl5", "space_group": "I4mm", "property": "relaxed structure and formation energy", "method": {"name": "r²SCAN+rVV10", "program": "Our DFT code, and our DFT code for spin–orbit coupling, in r²SCAN's locally collinear form"}, "notes": ["A learned potential took the relaxation's first steps, and DFT finished it. No distortion of lower symmetry was looked for, except any that an order of spins or orbitals brings, so the crystal may be unstable against one.", "The values with spin–orbit coupling rest on a further run, with no atom moved and the spins started along c. All the others leave it out. In our tests on six compounds, our DFT code and VASP differed by 0.01 eV per atom on average in the coupling's effect on the formation energy.", "The hull is built from a list of measured and predicted phases of these elements, in the same method. Most of those were relaxed by a learned potential and then loosely by DFT, which in a few left the potential's cell as it was.", "In our tests the cohesive energies of 22 transition metals missed by 0.4 eV per atom on average, and a compound carries its elements' errors in proportion.", "The states at the Fermi level are averaged over about 0.1 eV.", "A label such as Cl1 counts that element's sites, in the structure's order.", "The formation energy is relative to bcc Rb, fcc Ir, solid Br₂ and Cl₂ molecules.", "Our list of phases has no other structure of this formula, so none was compared.", "Its two gaps alone don't show whether spin–orbit coupling has inverted the bands.", "Without a U, r²SCAN+rVV10 can turn an insulating oxide or halide with moments into a metal.", "The magnetic orders were compared without spin–orbit coupling, which is strong on Ir, and can change which is lowest.", "r²SCAN+rVV10 can give a metal moments that are too large, or that the real one lacks, and can choose the wrong order."], "caution": "Some of these results are doubtful; see the notes after them.", "values": {"formation_energy_eV_per_atom": -1.447, "energy_above_hull_meV_per_atom": 4, "cohesive_energy_eV_per_atom": 3.37, "band_gap_eV": 0.0, "states_at_fermi_level_per_eV_per_atom": 0.66, "unenhanced_sommerfeld_coefficient_mJ_per_K2_per_mol_of_atoms": 1.55, "density_g_per_cm3": 4.29, "volume_Å3_per_atom": 26.68, "magnetic_order": "ferromagnetic", "kind_of_order_is_decided_in_this_method": false, "net_moment_μB_per_formula_unit": 1.0, "formation_energy_with_spin_orbit_eV_per_atom": -1.476, "band_gap_with_spin_orbit_eV": 0.07, "dimensions_of_bonding": 3, "is_polar": true, "nearest_neighbours_Å": {"Ir–Cl": 2.33, "Ir–Br": 2.46, "Rb–Cl": 3.48}, "neighbours": {"Rb": "10 Cl (4 at 3.48, 4 at 3.49 and 2 at 3.51 Å) and 2 Br at 3.51 Å [RbCl₁₀Br₂ cuboctahedron]", "Ir": "5 Cl (4 at 2.33 and 1 at 2.34 Å) and 1 Br at 2.46 Å [IrCl₅Br octahedron]", "Br": "1 Ir at 2.46 Å and 4 Rb at 3.51 Å", "Cl1": "1 Ir at 2.34 Å and 4 Rb at 3.51 Å", "Cl2": "1 Ir at 2.33 Å and 4 Rb (2 at 3.48 and 2 at 3.49 Å)"}, "lowest_mixture_of_other_formulas": [{"formula": "Rb2IrCl6", "space_group": "Fm-3m", "share_of_atoms": 0.833, "formation_energy_eV_per_atom": -1.516, "structure_is_by_analogy": true}, {"formula": "Rb2IrBr6", "space_group": "Fm-3m", "share_of_atoms": 0.167, "formation_energy_eV_per_atom": -1.122, "structure_is_from": "Alexandria"}], "energy_above_that_mixture_meV_per_atom": 4}, "structure": {"cell": {"a": 7.014, "c": 9.76}, "sites": [["Rb", "4b", 0, 0.5, 0], ["Ir", "2a", 0, 0, 0.2489], ["Br", "2a", 0, 0, -0.0028], ["Cl", "2a", 0, 0, 0.4884], ["Cl", "8c", 0.235, 0.235, 0.249]], "relaxed_in": "r²SCAN+rVV10", "before_relaxation": {"source": "a calculated one from the Alexandria database", "space_group": "I4mm", "cell": {"a": 7.314, "c": 10.143}, "sites": [["Rb", "4b", 0, 0.5, 0], ["Ir", "2a", 0, 0, 0.2494], ["Br", "2a", 0, 0, 0.0042], ["Cl", "2a", 0, 0, 0.4815], ["Cl", "8c", 0.2271, 0.2271, 0.2497]]}}, "notes_on_the_results": {"notes": ["The magnetic order is undecided, since the lowest states are too close to rank with confidence.", "The Ir ions lie on a symmetry axis and, by a rough count from the net moment, may have their d level partly filled. Uniform strains that split it led to no clearly lower state, but no run started from a Jahn–Teller distortion that alternates from ion to ion. So r²SCAN+rVV10 could have missed a gap that needs such a distortion, or an order of the orbitals or charges.", "Spin–orbit coupling takes its largest spin moment from 0.52 to 0.16 μB.", "The run with the coupling has a gap of 0.07 eV, and the ground state has none without it, where one under 0.05 eV counts as none.", "With spin–orbit coupling, Ir's spin density can point many ways within each atom, and r²SCAN has no unique form for that. The run with it takes the locally collinear form, which follows the spin's direction at each point. The gap and Ir's spin can depend strongly on that choice, and on the code. The projected form, which is our DFT code's default and takes only the spin along one axis, tends to give narrower gaps, and the multicollinear form wider ones. None is known to be the most accurate. We haven't tested this form's energies or densities of states against another code."], "on_the_method": {"known_error": "On compounds with a large volume per atom in our tests, it missed measured formation enthalpies by 0.06 eV per atom and volumes by 1.7% on average. Its competing phases and elements may have used any of our builds. Put on one zero, their energies agreed within 0.13 meV per atom in nine of ten, but about one magnetic run in fifty ended in another state."}}, "run_times": {"relaxation_and_ground_state": ["The learned potential PET-MAD, first guess at the structure, which DFT may not use (9 atoms): 35 s on 4 vCPUs (AMD EPYC).", "Our DFT code, r²SCAN+rVV10 single point, 10 runs: from 9 s (9 atoms, 75 k-points, light settings) to 43 s (9 atoms, 75 k-points, spin-polarised, light settings) on 4 vCPUs, summing to 3.7 min.", "Our DFT code, r²SCAN+rVV10 single point, 7 runs (spin-polarised): from 6 s (9 atoms, 7×7×7 k-mesh) to 4.7 min (36 atoms, 128 k-points) on 16 vCPUs, summing to 6.8 min.", "Our DFT code, r²SCAN+rVV10 relaxation, 5 runs (spin-polarised): from 9 s (9 atoms, 144 k-points, 5 steps) to 2.0 min (36 atoms, 42 k-points, 6 steps) on 16 vCPUs, summing to 4.8 min.", "Our DFT code, r²SCAN+rVV10 single point with band energies, 2 runs (9 atoms, 8×8×8 k-mesh, spin-polarised): 13 s (bands at 3 k-points) and 38 s (bands at 106 k-points) on 16 vCPUs (Intel Xeon).", "Our DFT code, r²SCAN+rVV10 single point (9 atoms, 75 k-points, with the density of states on a finer mesh, spin-polarised): 1.9 min on 4 vCPUs (Intel Xeon).", "Our DFT code, r²SCAN+rVV10+SOC single point (9 atoms, 75 k-points, with the density of states on a finer mesh): 3.0 min on 4 vCPUs (Intel Xeon).", "Our DFT code, r²SCAN+rVV10+SOC single point with band energies (9 atoms, 75 k-points, bands at 14 k-points, with a search for the band edges over many further k-points): 3.0 min on 4 vCPUs (Intel Xeon).", "Together these used 4.1 vCPU-hours."]}}